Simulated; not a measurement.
{"step": "Ir(CH2CHCH2)3* → Ir(CH2CHCH2)2(CH2CCH2)* + H*", "covered_by": "O*, 14 in the cell, or 7.7 a nm²", "face": "Ir(211)", "about": "Part of a network of reactions for the thermal atomic layer deposition of Ir on itself. The slab was cut from the crystal at rev-vdW-DF2's lattice (a = 3.859 Å), and is 8.5 Å thick, with its lowest 50% of atoms held. It has (111) terraces three atoms wide, between (100) steps. In rev-vdW-DF2's tests of this slab with Cl, CO and an adatom, a finer k-mesh than the energies' moved an energy of adsorption by up to 0.008 eV (0.4%), a wider cell (where the site was the same) by 0.009 eV (0.5%), and more held layers by 0.02 eV (1.2%), where the percentages are of those energies' mean size.", "method": "Plane-wave PAW DFT in our DFT code. rev-vdW-DF2 made the structures and vibrations, from starts that learned potentials proposed, and r²SCAN+rVV10, optB88-vdW and RPBE are single points on those structures. optB88-vdW is close kin to rev-vdW-DF2, so their agreement shows little. RPBE has no dispersion, so it binds large fragments too weakly, to the slab and to each other. A star marks what is adsorbed. Energies are electronic, with no zero-point energy unless they say so. PET-MAD ran with D3 dispersion. The slab is Ir120, with its lowest 60 atoms held, in a cell of 1.82 nm² by 25 Å, with a dipole correction. Its k-mesh is 2×2 shifted for structures and 2×2 shifted for energies, which are extrapolated from a Gaussian smearing of 0.2 eV. Each energy had a search for lower electronic states. rev-vdW-DF2's also tested for a magnet, and the other methods have spin only where it found one. In a bond or a structure the slab's atoms are marked (s) and the layer's (l), and z is from the slab's highest atom under the layer alone. Atoms count as bonded within 1.22 times the sum of their covalent radii plus 0.1 Å, and hollows of different stacking aren't told apart. Wavenumbers are with the slab held still, so by the reduced mass the stretch of a bond to one of its atoms is too low, by up to about half where that atom is much the lighter. The layer is held still too, so the stretch of a heavy atom's bond to one of its light atoms can be several times too low. The layer's copies are spectators, and whatever the equation names is added to them. Every structure has that same count, which stay whole on the slab but are arranged anew, and its energy is taken against the layer alone, as its own search arranged it, which needn't be the lowest way. What is added can squeeze the spectators into the rest of a small cell, which can cost more than on a wide face at this coverage. Only a metal atom that is added, bare or in a complex, may bond to spectators, and not if one of its ligands is their like. Any other bond to one counts as another species, and so as another step. Whether such a layer would form, or last at a process's temperature, isn't tested here. Each reactant and product is at its lowest found, in a cell of its own with the whole layer. But Ir(CH2CHCH2)3* was sought by landing the free molecule, so a lower form may lie behind a barrier. A path may pass through such a form, and the values still count from the given one.", "the_layer_alone_in_rev-vdW-DF2": {"copies_by_their_bonds": {"O to 2 Ir": 10, "O to 3 Ir": 4}}, "search": "The learned potential PET-MAD began 18 scans and 40 guesses with the bonds half made, tried tops in 80 further arrangements of the spectators, and refined the lowest. DFT tried 3 of its lowest paths, and a lower one may exist. Moves between sites, of the spectators too, are taken to be faster than the step.", "known_errors": ["Against 15 barriers of small molecules on Ru, Rh, Ir and NiAl, derived from measurements (three are those of functionals that match molecular beams, one of them RPBE), the mean absolute error was 0.41 eV (46% of the mean size) in rev-vdW-DF2, 0.50 (55%) in r²SCAN+rVV10, 0.35 (39%) in optB88-vdW and 0.16 (18%) in RPBE. On average rev-vdW-DF2 put the 7 from the gas 0.56 eV (77%) too low, the 5 splittings on the surface 0.29 eV (31%) too low and the 3 recombinations 0.28 eV (22%) too high. In rev-vdW-DF2, 29 differences between them of over 0.2 eV (0.87 on average) were 58% off, and 86% had the right sign. So rev-vdW-DF2 missed our pass mark (0.2 eV and 25%, with differences under 50% off and 85% right in sign). RPBE met it. Trends between faces are barely tested. No measured case had a halogen, a precursor or a large ligand, or was on Mo or a silicide.", "In all 26 whole reactions that were checked against tabulated enthalpies (of metal halides, carbonyls and RuO₄), all four methods put the way from the gaseous precursor to the film too far uphill, by a mean 1.6 to 1.9 eV a molecule (47% to 57% of the mean size). Their spread doesn't show this error, and how it's shared among the steps is unknown.", "That check is of clean faces. Among spectators only two values were checked, water's binding among O on Ru and CO's barrier to burning among O on Rh (with 0.44 of a layer, against the measured 0.5), and the mean absolute error was 0.18 eV (20% of the mean size) in rev-vdW-DF2, 0.33 (37%) in r²SCAN+rVV10, 0.18 (21%) in optB88-vdW and 0.27 (30%) in RPBE. These are too few for a pass.", "A lower arrangement may exist. A fragment that is no step's reactant has seldom had such a start.", "Of 161 random states and tops on covered faces, a search twice as long from another seed found one lower by over 0.1 eV for 29 (18%), by 1.12 eV at most, and only a higher one for 25. It found one for 1 of the 2 that had none.", "In 14 random cases with no spin in the narrower cells, VASP's r²SCAN+rVV10 gave the saddles' heights over their two ends within 0.008 eV of this program's on average (1.0% of their mean size), and 0.04 eV at worst."], "outcome": "The top is a saddle that was converged on DFT's forces, with a negative curvature along its mode. DFT relaxations from its two sides gave the structures before and after it. Those could stop at 0.05 eV/Å, so either may be a shelf and no true minimum.", "top_above_the_reactants_eV": {"covered": {"rev-vdW-DF2": 1.18, "r²SCAN+rVV10": 0.46, "optB88-vdW": 1.72, "RPBE": 3.51, "range": "3.05 eV, 178% of their mean size (1.26 eV without RPBE)"}, "clean": {"rev-vdW-DF2": 1.22, "r²SCAN+rVV10": 1.19, "optB88-vdW": 1.36, "RPBE": 1.47}}, "top_above_the_free_molecule_eV": {"covered": {"rev-vdW-DF2": -0.97, "r²SCAN+rVV10": -2.17, "optB88-vdW": -0.66, "RPBE": 3.42, "range": "5.59 eV, 310% of their mean size (1.51 eV without RPBE)", "signs": "differ, but only by RPBE's"}, "clean": {"rev-vdW-DF2": -4.3, "r²SCAN+rVV10": -5.13, "optB88-vdW": -3.97, "RPBE": -1.39}}, "rise_of_the_top_from_the_clean_face_eV": {"rev-vdW-DF2": 3.33, "r²SCAN+rVV10": 2.96, "optB88-vdW": 3.31, "RPBE": 4.81, "range": "1.85 eV, 51% of their mean size (0.37 eV without RPBE)", "signs": "agree"}, "entrance": "PET-MAD pressed the molecule through the layer onto the slab and lifted it off in several ways, and DFT relaxed only the highest point of the lowest one or two, with the height of its centre held and springs that keep its bonds from stretching far, which can raise it. A point whose layer then moved by over 0.8 Å is passed over, so the easiest way in may be lower. It lay 3.6 Å from the slab, and at -0.29 eV against the free molecule in rev-vdW-DF2. So no clear barrier over the gas was seen, but the potential may hide one further in.", "rates": {"about": "By transition-state theory, at kT/h over the highest in free energy of the top and the two sides, with no tunnelling, diffusion or count of equivalent paths. Where two fragments meet, a constant is per site, and is to be multiplied by both coverages. The adsorbate's atoms vibrate harmonically on a rigid slab, with imaginary modes and those under 50 cm⁻¹ raised to that, which understates the entropy of what is loosely bound. They leave out the layer's own vibrations and the entropy of its arrangements. The products apart have no energy here, so no rise to them is counted.", "°C": [200, 300, 400], "forward": {"rev-vdW-DF2_zero_point_change_to_the_top_eV": -0.27, "rev-vdW-DF2_prefactor_over_the_top_at_300_°C_per_s": "3.4e+11", "log10_rate_constant_per_s": {"rev-vdW-DF2": [1.8, 3.6, 4.8], "r²SCAN+rVV10": [9.5, 9.9, 10.2], "optB88-vdW": [-3.9, -1.2, 0.7], "RPBE": [-23.1, -17.0, -12.7], "range": [32.6, 26.9, 22.9], "range_without_RPBE": [13.4, 11.1, 9.5]}}, "from_the_gas": {"about": "Of an ideal gas that is trapped at every collision, and then either leaves or takes this step, on 15 sites a nm². It assumes a free way to where the path begins, which may be a ready hole in the layer, so the real chance may be orders of magnitude lower.", "collisions_per_site_and_s_at_10_Pa": [4500.0, 4100.0, 3800.0], "log10_chance_per_collision_if_the_way_in_is_free": {"rev-vdW-DF2": [0.0, 0.0, 0.0], "r²SCAN+rVV10": [0.0, 0.0, 0.0], "optB88-vdW": [0.0, -0.6, -1.4], "RPBE": [-42.4, -36.3, -31.9], "range": [42.4, 36.3, 31.9], "range_without_RPBE": [0.0, 0.6, 1.4]}}}, "in_rev-vdW-DF2": {"apart": {"Ir(CH2CHCH2)3*": "C to 1 Ir; Ir to a spectator's O"}, "along_the_path": {"before": {"eV_against_the_top_on_the_structures_mesh": -0.73, "parting_C21–H22_Å": 1.1, "bonded": "Ir to 5 Ir; C to 1 Ir (×5)"}, "top": {"eV_against_the_top_on_the_structures_mesh": 0.0, "parting_C21–H22_Å": 1.65, "bonded": "Ir to 5 Ir; C to 1 Ir (×5); H to 1 Ir"}, "after": {"eV_against_the_top_on_the_structures_mesh": -0.12, "parting_C21–H22_Å": 2.25, "bonded": "Ir to 5 Ir; C to 1 Ir (×5); H to 1 Ir"}}, "at_the_top": {"bonds_to_the_slab_Å": {"Ir1–Ir(s)": [2.68, 2.71, 2.73, 2.74, 2.76], "C2–Ir(s)": [2.14], "C10–Ir(s)": [2.12], "C15–Ir(s)": [2.13], "C18–Ir(s)": [2.15], "C21–Ir(s)": [1.99], "H22–Ir(s)": [1.67]}, "own_bonds_Å": {"Ir1–C5": 2.25, "C2–C5": 1.49, "Ir1–C7": 2.17, "C5–C7": 1.41, "Ir1–C13": 2.34, "C10–C13": 1.49, "C13–C15": 1.48, "C18–C21": 1.49, "Ir1–C23": 2.21, "C21–C23": 1.46}, "bader_charge_e": -0.02, "bader_charges_e": {"Ir1": 0.29, "C2": -0.13, "C5": -0.06, "C7": -0.09, "C10": -0.11, "C13": -0.07, "C15": -0.11, "C18": -0.09, "C21": -0.13, "C23": -0.11}, "work_function_eV": {"the_layer_alone": 6.82, "with_it": 5.54}, "wavenumbers_cm-1": "526i 90 103 119 135 148 187 190 203 205 251 283 323 334 376 396 416 444 458 478 483 529 537 556 586 635 665 710 714 745 788 795 847 883 910 918 925 958 980 995 1012 1018 1024 1045 1054 1075 1117 1123 1148 1168 1177 1228 1274 1348 1359 1362 1399 1403 1427 1467 1591 2854 2926 2936 2945 2948 2966 2971 2990 3008 3015 3022 3026 3069 3092", "to_the_nearest_spectators_Å": ["H4–O(l) 2.16", "H3–O(l) 2.21", "H22–O(l) 2.31"], "structure_Å": "Ir1 0.00 0.00 0.77; C2 0.87 3.15 1.25; H3 1.79 3.41 1.80; H4 0.16 3.98 1.32; C5 0.27 1.94 1.88; H6 -0.71 2.11 2.31; C7 1.05 0.90 2.45; H8 2.14 0.92 2.31; H9 0.73 0.44 3.38; C10 -2.74 0.65 2.02; H11 -2.60 1.61 2.53; H12 -3.77 0.31 2.15; C13 -1.72 -0.39 2.32; H14 -1.13 -0.26 3.24; C15 -2.17 -1.76 2.01; H16 -1.56 -2.56 2.46; H17 -3.24 -1.94 2.19; C18 3.46 -2.86 1.71; H19 3.12 -3.89 1.93; H20 3.93 -2.43 2.61; C21 2.36 -2.07 1.09; H22 3.31 -0.72 1.15; C23 1.08 -1.69 1.69; H24 1.13 -1.62 2.79; H25 0.39 -2.51 1.40; Ir(s) -0.30 1.40 -1.55; Ir(s) 0.22 -1.26 -1.58; Ir(s) 2.07 0.53 -0.89; Ir(s) -2.46 0.92 -0.07; Ir(s) -1.93 -1.73 -0.11; Ir(s) 1.55 3.13 -0.78; Ir(s) 4.89 -2.98 0.11; Ir(s) 2.63 -2.17 -0.88; Ir(s) 4.45 -0.41 -0.03; O(l) -0.63 5.45 -0.05; O(l) 3.94 3.66 1.36; O(l) 4.80 1.03 1.24"}}, "notes": ["Ir(CH2CHCH2)3* is bound differently on the clean face (Ir to 5 Ir; C to 1 Ir (×4); C to 2 Ir; H to 1 Ir), so the two faces' values are of unlike states."], "run_times": ["a search for a fragment's layers with the learned potential PET-MAD (158 atoms): 4,424 s on 16 vCPUs (AMD EPYC).", "anneals by molecular dynamics, and relaxations with a learned potential, and not DFT (134 atoms): 85 s on one shared H100.", "relaxations with a learned potential, and not DFT (134 atoms): 1 s on one shared H100.", "rev-vdW-DF2 relaxation of a slab in our DFT code, 4 runs (134 atoms): 183 to 268 s each on 16 vCPUs (AMD EPYC, Intel Xeon).", "rev-vdW-DF2 single point on a slab in our DFT code, with a search for lower electronic states, 3 runs (134 to 159 atoms): 117 to 559 s each on 16 vCPUs (AMD EPYC).", "a search for a fragment's poses with the learned potential PET-MAD (145 atoms): 1,991 s on 16 vCPUs (Intel Xeon).", "a search for a step's saddles with the learned potential PET-MAD, 2 runs (145 to 159 atoms): 1,901 to 3,041 s each on 16 vCPUs (Intel Xeon).", "a search for a fragment's poses among spectators with the learned potential PET-MAD (159 atoms): 1,537 s on 16 vCPUs (AMD EPYC).", "rev-vdW-DF2 search for a saddle and its ends in our DFT code, with the learned potential PET-MAD choosing the steps (159 atoms): 3,978 s on 16 vCPUs (AMD EPYC).", "r²SCAN+rVV10 single point on a slab in our DFT code, with a search for lower electronic states, 2 runs (134 to 159 atoms): 358 to 521 s each on 16 vCPUs (AMD EPYC, Intel Xeon).", "optB88-vdW single point on a slab in our DFT code, with a search for lower electronic states, 2 runs (134 to 159 atoms): 143 to 153 s each on 16 vCPUs (Intel Xeon).", "RPBE single point on a slab in our DFT code, with a search for lower electronic states, 2 runs (134 to 159 atoms): 101 to 170 s each on 16 vCPUs (AMD EPYC, Intel Xeon).", "rev-vdW-DF2 force constants of an adsorbate by finite differences in our DFT code, 5 runs (159 atoms): 1,289 to 4,407 s each on 16 vCPUs (AMD EPYC, Intel Xeon)."]}